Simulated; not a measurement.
{"formula": "HgIn2Te4", "space_group": "I-42m", "property": "the elastic constants, and the bulk, shear and Young's moduli, in a hybrid", "method": {"name": "small strains in a hybrid, starting from the crystal as relaxed in HSEsol", "program": "dft", "run_in": "HSEsol", "as_run": ["The DFT code strained the relaxed crystal in HSEsol. Its stresses are corrected for a coarse k-mesh by runs of r²SCAN."], "in_general": "The crystal is strained slightly along each independent direction, in the hybrid that relaxed it and its own magnetic order. Each cell's atoms are relaxed on a coarse k-mesh, and r²SCAN's change of stress on a fine one corrects for that, except in a magnetic or correlated insulator, or where a strain nearly closes r²SCAN's gap. The moduli are Hill's means at 0 K. The DFT code relaxes the crystal and each strained cell's atoms, and gives the stresses. Our own scripts combine them and fit the constants.", "caveats": ["Two orderings of Hg and In have been reported. This is the one in I-42m, and the one in I-4 is calculated apart."]}, "notes": ["The DFT code strained the relaxed crystal in HSEsol. Its stresses are corrected for a coarse k-mesh by runs of r²SCAN."], "values": {"bulk_modulus_in_GPa": 29, "shear_modulus_in_GPa": 16, "Young's_modulus_in_GPa": 40}, "structure": {"cell": {"a": 6.17, "c": 12.587}, "sites": [["Hg", "2a", 0, 0, 0], ["In", "4d", 0, 0.5, 0.25], ["Te", "8i", 0.2782, 0.2782, 0.1133]], "relaxed_in": "HSEsol", "starting_structure": "a guess, made by ordering Hg and In as in a defect stannite, in the cell of an entry of the Crystallography Open Database"}, "notes_on_the_results": {"notes": ["Elastic constants in GPa (atoms relaxed under strains of about 1%, x along a and y in the plane of a and b): C₁₁ = 43.7, C₁₂ = 27.4, C₁₃ = 20.4, C₃₃ = 40.4, C₄₄ = 19.7, C₆₆ = 27.2.", "A polycrystal, by Hill's mean: bulk modulus 29.2 GPa, shear modulus 15.8 GPa, Young's modulus 40.2 GPa, Poisson's ratio 0.27.", "Held at the hybrid's lattice and not its own, and with its atoms relaxed, r²SCAN gives a bulk modulus of 35.2 GPa and a shear modulus of 15.7 GPa."]}, "run_times": {"this_calculation": ["r²SCAN relaxation in a fixed cell for the elastic constants, 5 runs (7 atoms, 245 k-points): from 23 s (4 steps) to 86 s (5 steps) on 16 vCPUs, summing to 4.8 min.", "HSEsol relaxation in a fixed cell for the elastic constants, 4 runs (7 atoms, 32 k-points): from 2.1 min (4 steps) to 3.7 min (3 steps) on 16 vCPUs, summing to 11 min.", "r²SCAN single point for the elastic constants, 8 runs (7 atoms): from 4 s (32 k-points) to 19 s (245 k-points) on 4 vCPUs (AMD EPYC), summing to 83 s.", "Together these used 4.3 vCPU-hours."]}}